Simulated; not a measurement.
{"formula": "Zr3Co2Ir", "space_group": "Cmmm", "property": "plasma frequency and Fermi velocity", "method": {"name": "r²SCAN", "program": "The DFT code and BoltzTraP2 26.3.1", "known_error": "In our tests on 28 metals, its plasma frequencies missed the measured ones by 13% in the median and were mostly too high, most of all in the magnets Fe and FeSn, at 1.7 and 2.6 times the measured."}, "notes": ["BoltzTraP2 interpolated the bands from 822 irreducible k-points. The sums over the Fermi surface are at 300 K, without spin–orbit coupling. The plasma frequency is Drude's, unscreened. All electrons are taken to have one mean free path λ, which isn't calculated. Correlations that make electrons heavier are left out.", "These are the figures of the magnetic order that is given, and can change much with that order.", "The remaining notes are on the crystal's structure and ground state.", "r²SCAN can give a metal moments that are too large, or that the real one lacks, and can choose the wrong order."], "structure": {"cell": {"a": 4.566, "b": 13.727, "c": 3.265}, "sites": [["Zr", "2a", 0, 0, 0], ["Zr", "4i", 0, 0.3302, 0], ["Co", "4j", 0, 0.1661, 0.5], ["Ir", "2c", 0.5, 0, 0.5]], "relaxed_in": "r²SCAN", "starting_structure": "a calculated one from the Alexandria database"}, "values": {"plasma_frequency_eV": 4.31, "rms_fermi_velocity_1e5_m_per_s": 4.44, "resistivity_times_mean_free_path_1e-16_ohm_m2": 12.7, "lowest_plasma_frequency_eV": 3.64, "highest_plasma_frequency_eV": 4.92, "resistivity_times_mean_free_path_along_best_axis_1e-16_ohm_m2": 9.84, "resistivity_times_mean_free_path_along_worst_axis_1e-16_ohm_m2": 17.8, "spin_polarisation_of_current_percent": 24}, "ground_state": {"method": "r²SCAN", "program": "dft", "energy_above_hull_meV_per_atom": 0, "magnetic_order": "ferromagnetic"}, "notes_on_the_results": {"notes": ["The plasma frequency is 4.92 eV along c, 4.27 along a and 3.64 along b, with a root mean square of 4.31.", "The resistivity times λ is 9.84 × 10⁻¹⁶ Ω m² along c, 12.6 along a and 17.8 along b, with a harmonic mean of 12.7.", "The mean plasma frequency is 3.39 eV for the majority spin and 2.66 eV for the minority spin, which add in squares. In these sums the two spins have 0.48 and 0.14 states per eV and atom, with root-mean-square velocities of 3.95 and 5.84 × 10⁵ m/s. With one relaxation time, the current's spin polarisation is 24%, in favour of the majority spin."]}, "run_times": {"this_property": ["r²SCAN single point with band energies, 6 runs (6 atoms, 864 k-points, spin-polarised): from 13 s (bands at 132 k-points) to 17 s (bands at 320 k-points) on 16 vCPUs (AMD EPYC), summing to 92 s.", "BoltzTraP2, band interpolation and Boltzmann transport, 3 runs (6 atoms, 12 bands): from 11 s (132 irreducible k-points) to 14 s (822 irreducible k-points) on 4 vCPUs (AMD EPYC), summing to 38 s.", "Together these used 27 vCPU-minutes."]}}